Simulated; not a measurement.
{"formula": "ZrO2", "space_group": "P4_2/nmc", "property": "a dopant's or impurity's charge states, levels and formation energy", "of": {"defect": "interstitial Ru"}, "series": ["Guests between the atoms in ZrO2 (P4_2/nmc)", "Ru between the atoms in different crystals"], "results": {"r²SCAN": {"method": {"name": "r²SCAN supercell at one k-point, searched from several starting structures in PBEsol, with more supplied afterwards, corrected for its size, and set against HSE06's band edges, with the energies of the states that are stable or nearly so from a larger supercell of 144 atoms", "program": "VASP 6.6.1 for the supercells and the alignment of the band edges, and our DFT code for the host's permittivities, gap in HSE06 and competing phases, with our own scripts for the search, the relaxations and the size correction", "known_error": "As it's run here, against 10 measured levels of interstitials (all in Si or Ge), this method was 0.08 eV off on average, or 7% of the gap (18% at worst), where guessing mid-gap is 27% off. Any that it didn't find in the gap (2) count as at its edge. That passed our mark. As it's run here, against 33 measured levels of 4d and 5d metals on a site (21 in Si or Ge), this method was 0.18 eV off on average, or 14% of the gap (35% at worst), and mostly too high, where guessing mid-gap is 26% off. Any that it didn't find in the gap (5) count as at its edge. That passed our mark. The tests of the method as it's run here weren't blind: the calculation, and our rules for which values count, were refined after results on those cases had been seen, though nothing was fitted to them. Formation energies were checked only for 8 interstitial 3d metals in Si, and were 0.43 eV (16%) from measured ones on average, and mostly too low.", "formation_energies": "They are VASP's, all lowered by 0.18 eV, which is our DFT code's difference from it on single points at a charge of +2, each with its own elements. That is because VASP's PAW files here are lighter. At a charge of +7 the shifted energy still lies about 0.26 eV above our DFT code's."}, "values": {"host_band_gap_in_HSE06_eV": 5.71, "stable_charges": [7, 6, 4, 3, 2, 0], "further_charges_may_be_stable": true, "transition_levels": [{"charges": "+7/+6", "above_valence_band_eV": 1.4, "below_conduction_band_eV": 4.31}, {"charges": "+6/+4", "above_valence_band_eV": 1.58, "below_conduction_band_eV": 4.13}, {"charges": "+4/+3", "above_valence_band_eV": 1.98, "below_conduction_band_eV": 3.73}, {"charges": "+3/+2", "above_valence_band_eV": 2.25, "below_conduction_band_eV": 3.45}, {"charges": "+2/0", "above_valence_band_eV": 4.25, "below_conduction_band_eV": 1.46}], "formation_energy_with_fermi_level_at_valence_band_top_eV": {"+7": -11.23, "+6": -9.84, "+4": -6.67, "+3": -4.7, "+2": -2.44, "+1": 1.83, "0": 6.05}, "formation_energy_with_fermi_level_in_mid_gap_eV": 3.27, "growth_for_these_energies": {"favours_the_defect": "most", "chemical_potentials_from_elements_at_0_K_eV": {"Ru": 0.0}, "in_equilibrium_with": ["elemental Ru"]}, "unpaired_electrons": {"+7": 3, "+6": 2, "+4": 0, "+3": 1, "+2": 0, "0": 0}, "capture_of_a_carrier": {"charge_before": 3, "captures": "electron", "zero_phonon_line_eV": 3.45, "relaxation_energy_eV": 0.91, "mean_phonon_energy_meV": 67, "huang_rhys_factor": 13.7, "classical_barrier_to_nonradiative_capture_eV": 1.77, "emission_peak_if_radiative_eV": 2.54, "emission_width_at_300_K_eV": 0.63}}, "bader_charges": {"method": "Bader's partition of r²SCAN's density in our DFT code, on VASP's structures and spins, in units of e. They are usually much smaller than formal charges.", "by_the_cell's_charge": {"+7": {"guest": 2.01, "nearest_neighbours": [{"element": "O", "count": 6, "mean_charge": -1.16, "in_the_perfect_crystal": -1.35}]}, "+6": {"guest": 1.72, "nearest_neighbours": [{"element": "O", "count": 6, "mean_charge": -1.2, "in_the_perfect_crystal": -1.35}]}, "+4": {"guest": 1.57, "nearest_neighbours": [{"element": "O", "count": 7, "mean_charge": -1.2, "in_the_perfect_crystal": -1.35}]}, "+3": {"guest": 1.39, "nearest_neighbours": [{"element": "O", "count": 6, "mean_charge": -1.24, "in_the_perfect_crystal": -1.35}]}, "+2": {"guest": 1.08, "nearest_neighbours": [{"element": "O", "count": 6, "mean_charge": -1.27, "in_the_perfect_crystal": -1.35}]}, "0": {"guest": 0.44, "nearest_neighbours": [{"element": "Zr", "count": 1, "mean_charge": 2.47, "in_the_perfect_crystal": 2.7}, {"element": "O", "count": 5, "mean_charge": -1.29, "in_the_perfect_crystal": -1.35}]}}}, "second_code": {"method": "Our DFT code repeated the stable states in r²SCAN as single points on VASP's structures and spins, with its own PAW files and its own energies of the elements. It then searched each for a lower electronic state, with the spin free and the atoms held. The structures, the band edges, any change in a larger supercell and any hydrogen-like estimate are taken from the first calculation, so those aren't checked.", "levels_above_valence_band": {"(+7/+6)": {"VASP_eV": 1.4, "dft_eV": 1.45, "difference_as_percent_of_the_gap": 0.9}, "(+6/+4)": {"VASP_eV": 1.58, "dft_eV": 1.67, "difference_as_percent_of_the_gap": 1.5}, "(+4/+3)": {"VASP_eV": 1.98, "dft_eV": 1.98, "difference_as_percent_of_the_gap": 0.1}, "(+3/+2)": {"VASP_eV": 2.25, "dft_eV": 2.29, "difference_as_percent_of_the_gap": 0.7}, "(+2/0)": {"VASP_eV": 4.25, "dft_eV": 4.24, "difference_as_percent_of_the_gap": 0.0}}, "formation_energy_from_the_elements_in_mid_gap": {"VASP_eV": 3.45, "dft_eV": 3.27, "difference_as_percent": -5.2}, "search_by_charge": {"+7": "It found no state more than 0.05 eV lower.", "+6": "It found no state more than 0.05 eV lower.", "+4": "It found no state more than 0.05 eV lower.", "+3": "It found no state more than 0.05 eV lower.", "+2": "It found no state more than 0.05 eV lower.", "0": "It found no state more than 0.05 eV lower."}}, "g0w0": {"method": "Our DFT code ran G₀W₀ from r²SCAN, without spin–orbit coupling, on the host's own cell, with a k-mesh of 4×4×3, and on the defect's closed shells, with the supercell's 60 sites and one k-point. A closed shell's quasiparticle gives the level with the atoms held, and our own code corrects that for the cell's size, taking its charge as a point. VASP's energy of the relaxation that follows is added where an electron leaves, and subtracted where one arrives. A level that takes several electrons at once is the mean of its steps. These levels weren't converged in the cell's size or checked against measurements, and a d or f level can depend strongly on the functional from which G₀W₀ starts.", "host's_gap_eV": 6.01, "levels": {"(+4/+3)": {"r²SCAN's_level_as_percent_of_HSE06's_gap": 35, "G₀W₀'s_level_above_its_valence_band_eV": 1.97, "as_percent_of_its_gap": 33, "steps": [{"from_charge": 4, "to_charge": 3, "G₀W₀'s_level_with_the_atoms_held_eV": 3.07, "r²SCAN's_relaxation_energy_eV": 1.39, "change_in_a_larger_supercell_eV": 0.28}]}, "(+3/+2)": {"r²SCAN's_level_as_percent_of_HSE06's_gap": 40, "G₀W₀'s_level_above_its_valence_band_eV": 2.25, "as_percent_of_its_gap": 37, "steps": [{"from_charge": 2, "to_charge": 3, "G₀W₀'s_level_with_the_atoms_held_eV": 1.29, "r²SCAN's_relaxation_energy_eV": 0.87, "change_in_a_larger_supercell_eV": 0.09}]}, "(+2/0)": {"r²SCAN's_level_as_percent_of_HSE06's_gap": 74, "G₀W₀'s_level_above_its_valence_band_eV": 4.32, "as_percent_of_its_gap": 72, "steps": [{"from_charge": 2, "to_charge": 1, "G₀W₀'s_level_with_the_atoms_held_eV": 5.51, "r²SCAN's_relaxation_energy_eV": 1.18, "change_in_a_larger_supercell_eV": 0.07}, {"from_charge": 0, "to_charge": 1, "G₀W₀'s_level_with_the_atoms_held_eV": 3.04, "r²SCAN's_relaxation_energy_eV": 1.09, "change_in_a_larger_supercell_eV": 0.11}]}}}}, "HSE06": {"method": {"name": "HSE06 supercell at one k-point, with the atoms relaxed from where r²SCAN left them after a search in PBEsol, and from the structures that were supplied afterwards, and corrected for its size, with r²SCAN's changes of energy in a larger supercell of 144 atoms", "program": "Our DFT code, after the semilocal runs in VASP 6.6.1, with our own scripts for the search, the relaxations and the size correction", "known_error": "As it's run here, against 9 measured levels of interstitials (all in Si or Ge), this method was 0.13 eV off on average, or 12% of the gap (28% at worst), where guessing mid-gap is 26% off. Any that it didn't find in the gap (2) count as at its edge. That missed our pass mark, since it lacked over a fifth of the levels. It gave no value for 1 more. As it's run here, against 33 measured levels of 4d and 5d metals on a site (21 in Si or Ge), this method was 0.12 eV off on average, or 10% of the gap (32% at worst), and mostly too high, where guessing mid-gap is 26% off. Any that it didn't find in the gap (6) count as at its edge. That passed our mark. The tests of the method as it's run here weren't blind: the calculation, and our rules for which values count, were refined after results on those cases had been seen, though nothing was fitted to them."}, "values": {"host_band_gap_eV": 5.71, "stable_charges": [7, 6, 4, 3, 2, 0], "further_charges_may_be_stable": true, "transition_levels": [{"charges": "+7/+6", "above_valence_band_eV": 1.19, "below_conduction_band_eV": 4.51}, {"charges": "+6/+4", "above_valence_band_eV": 1.82, "below_conduction_band_eV": 3.89}, {"charges": "+4/+3", "above_valence_band_eV": 1.82, "below_conduction_band_eV": 3.89}, {"charges": "+3/+2", "above_valence_band_eV": 2.2, "below_conduction_band_eV": 3.51}, {"charges": "+2/0", "above_valence_band_eV": 4.33, "below_conduction_band_eV": 1.38}], "capture_of_a_carrier": {"charge_before": 3, "captures": "electron", "zero_phonon_line_eV": 3.51, "relaxation_energy_eV": 0.93, "mean_phonon_energy_meV": 71, "huang_rhys_factor": 13.2, "classical_barrier_to_nonradiative_capture_eV": 1.79, "emission_peak_if_radiative_eV": 2.58, "emission_width_at_300_K_eV": 0.64}}}, "DD-RSH-CAM": {"method": {"name": "DD-RSH-CAM supercell at one k-point, with the atoms relaxed from where r²SCAN left them after a search in PBEsol, and from the structures that were supplied afterwards, and corrected for its size, with r²SCAN's changes of energy in a larger supercell of 144 atoms", "program": "Our DFT code, after the semilocal runs in VASP 6.6.1, with our own scripts for the search, the relaxations and the size correction", "known_error": "As it's run here, against 9 measured levels of interstitials (all in Si or Ge), this method was 0.23 eV off on average, or 20% of the gap (54% at worst), and mostly too high, where guessing mid-gap is 26% off. Any that it didn't find in the gap (2) count as at its edge. That missed our pass mark, since it lacked over a fifth of the levels. It gave no value for 1 more. As it's run here, against 31 measured levels of 4d and 5d metals on a site (21 in Si or Ge), this method was 0.17 eV off on average, or 13% of the gap (32% at worst), and mostly too high, where guessing mid-gap is 25% off. Any that it didn't find in the gap (6) count as at its edge. That passed our mark. It gave no value for 2 more. The tests of the method as it's run here weren't blind: the calculation, and our rules for which values count, were refined after results on those cases had been seen, though nothing was fitted to them."}, "values": {"host_band_gap_eV": 6.64, "stable_charges": [7, 6, 4, 3, 2, 1, 0], "further_charges_may_be_stable": true, "transition_levels": [{"charges": "+7/+6", "above_valence_band_eV": 1.77, "below_conduction_band_eV": 4.86}, {"charges": "+6/+4", "above_valence_band_eV": 2.45, "below_conduction_band_eV": 4.18}, {"charges": "+4/+3", "above_valence_band_eV": 2.47, "below_conduction_band_eV": 4.17}, {"charges": "+3/+2", "above_valence_band_eV": 2.74, "below_conduction_band_eV": 3.9}, {"charges": "+2/+1", "above_valence_band_eV": 4.97, "below_conduction_band_eV": 1.67}, {"charges": "+1/0", "above_valence_band_eV": 4.99, "below_conduction_band_eV": 1.64}], "capture_of_a_carrier": {"charge_before": 3, "captures": "electron", "zero_phonon_line_eV": 3.9, "relaxation_energy_eV": 1.0, "mean_phonon_energy_meV": 69, "huang_rhys_factor": 14.5, "classical_barrier_to_nonradiative_capture_eV": 2.1, "emission_peak_if_radiative_eV": 2.9, "emission_width_at_300_K_eV": 0.66}}}}, "agreement": "The functionals r²SCAN, HSE06 and DD-RSH-CAM agree that this defect can turn positive (a donor level), but not on its charges: in r²SCAN and HSE06 it is stable at a charge of +7, +6, +4, +3, +2 and 0; in DD-RSH-CAM at +7, +6, +4, +3, +2, +1 and 0. A level counts here however deep it is, and needn't dope the crystal. Further charges may be stable in each. Of the levels that can be compared, (+6/+4) differs most: r²SCAN, HSE06 and DD-RSH-CAM put it 28%, 32% and 37% of the way up their gaps, and differ by 9% of the gap. These results aren't independent: they share the structures that were supplied, the hybrids otherwise start from r²SCAN's structures and spins, or from each other's, and try no other charge, and r²SCAN takes HSE06's band edges. At a charge of +4 their spins differ, with a net moment of 0 μB in r²SCAN, 2 μB in HSE06 and 2 μB in DD-RSH-CAM.", "formation_energy_from_the_elements_in_mid_gap": {"about": "The guest comes from its element at 0 K, and any atom that it replaces returns to its own, so no compound limits their chemical potentials. The Fermi level is in the middle of HSE06's gap, and each method has its own lowest charge there. The elements have r²SCAN's structures and magnetic orders in each method, but for weak moments and moves worth under 0.05 eV, and any change that r²SCAN found in a larger supercell is added in each, unless the notes on HSE06 say otherwise. Unless it's noted otherwise, the r²SCAN and rev-vdW-DF2 values are VASP's, shifted by our DFT code's difference from it on single points in r²SCAN. The HSE06 value comes from the same code and supercells as its levels, with no dispersion forces. The rev-vdW-DF2 value comes from single points in VASP on r²SCAN's structures and spins, at each charge within 0.5 eV of the lowest in r²SCAN. HSE06's and rev-vdW-DF2's formation energies haven't been checked against measurements. HSE06's value rests on elemental Ru, and a hybrid is poorly suited to a metal with partly filled d bands.", "r²SCAN": {"program": "VASP, shifted towards our DFT code", "charge": 2, "energy_eV": 3.27}, "HSE06": {"program": "our DFT code", "charge": 2, "energy_eV": 2.57, "by_charge_with_fermi_level_at_valence_band_top_eV": {"+7": -11.98, "+6": -10.78, "+4": -7.15, "+3": -5.33, "+2": -3.14, "0": 5.53}}, "rev-vdW-DF2": {"program": "VASP, shifted towards our DFT code", "charge": 2, "energy_eV": 3.46}, "agreement": {"on_the_sign": "they agree", "spread_eV": 0.89, "spread_as_percent_of_the_mean_size": 29}}, "explaining_quantities": {"about": "These are for the first supercell, and the charges that came out stable, except those whose energy is only an estimate. Each functional relaxes from the last one's structure, and stops once it's predicted to gain under 8 meV more (16 in r²SCAN, after its first step), so distances may be a few hundredths of an Å off its own minimum, or still the last one's. One k-point can split bonds that should be equal, by as much as 6% for a soft centre in a narrow gap, and so a splitting of that size doesn't show a real distortion. A guest's move off its site may be false too. Orbitals are Kohn–Sham ones at the supercell's one k-point, which misses the band edges, and count from that functional's own valence-band top with no correction for the cell's charge, so they aren't transition levels. The nearest atoms needn't all be bonded.", "host_band_edges_on_r²SCAN's_structure_with_the_mean_potentials_aligned": {"r²SCAN": {"valence_band_top_eV": 0.0, "conduction_band_bottom_eV": 4.59}, "HSE06": {"valence_band_top_eV": -0.72, "conduction_band_bottom_eV": 4.99}}, "host_static_permittivity_in_r²SCAN_principal_values": [18.0, 76.2, 76.2], "r²SCAN": {"moments_and_shares": "within VASP's atomic spheres", "by_charge": {"+7": {"no_atom_moved_in_this_functional": true, "nearest_atoms_Å": {"O": [1.89, 1.92, 1.94, 1.95, 1.96, 1.96]}, "largest_move_of_a_host_atom_Å": 1.13, "the_cell's_moment_μB": 3, "moment_on_the_guest_μB": 1.91, "highest_filled_orbital": {"eV": 0.25, "percent_on_the_guest": 34}, "lowest_empty_orbital": {"eV": 1.66, "percent_on_the_guest": 63}}, "+6": {"nearest_atoms_Å": {"O": [1.88, 1.96, 2.0, 2.0, 2.01, 2.02]}, "largest_move_of_a_host_atom_Å": 1.14, "the_cell's_moment_μB": 2, "moment_on_the_guest_μB": 1.38, "highest_filled_orbital": {"eV": 1.15, "percent_on_the_guest": 58}, "lowest_empty_orbital": {"eV": 1.98, "percent_on_the_guest": 64}}, "+4": {"nearest_atoms_Å": {"O": [1.95, 1.96, 2.02, 2.02, 2.12, 2.12, 2.2]}, "largest_move_of_a_host_atom_Å": 0.33, "the_cell's_moment_μB": 0, "highest_filled_orbital": {"eV": 0.42, "percent_on_the_guest": 41}, "lowest_empty_orbital": {"eV": 2.1, "percent_on_the_guest": 59}}, "+3": {"no_atom_moved_in_this_functional": true, "nearest_atoms_Å": {"O": [1.99, 1.99, 2.04, 2.04, 2.05, 2.05]}, "largest_move_of_a_host_atom_Å": 0.45, "the_cell's_moment_μB": 1, "moment_on_the_guest_μB": 0.75, "highest_filled_orbital": {"eV": 0.97, "percent_on_the_guest": 57}, "lowest_empty_orbital": {"eV": 2.0, "percent_on_the_guest": 70}}, "+2": {"nearest_atoms_Å": {"O": [2.03, 2.03, 2.06, 2.06, 2.11, 2.11], "Zr": [2.51]}, "largest_move_of_a_host_atom_Å": 0.47, "the_cell's_moment_μB": 0, "highest_filled_orbital": {"eV": 1.38, "percent_on_the_guest": 71}, "lowest_empty_orbital": {"eV": 4.34, "percent_on_the_guest": 52}}, "0": {"nearest_atoms_Å": {"O": [2.03, 2.05, 2.09, 2.16, 2.3], "Zr": [2.44]}, "largest_move_of_a_host_atom_Å": 0.62, "the_cell's_moment_μB": 0, "highest_filled_orbital": {"eV": 2.78, "percent_on_the_guest": 60}, "lowest_empty_orbital": {"eV": 4.74, "percent_on_the_guest": 35}}}}, "HSE06": {"moments_and_shares": "Hirshfeld's and Voronoi's, in our DFT code", "by_charge": {"+7": {"nearest_atoms_Å": {"O": [1.88, 1.9, 1.92, 1.93, 1.94, 1.95]}, "largest_move_of_a_host_atom_Å": 1.14, "the_cell's_moment_μB": 3, "moment_on_the_guest_μB": 1.89, "highest_filled_orbital": {"eV": 0.14, "percent_on_the_guest": 19}, "lowest_empty_orbital": {"eV": 2.84, "percent_on_the_guest": 53}}, "+6": {"nearest_atoms_Å": {"O": [1.87, 1.94, 1.98, 1.98, 2.0, 2.01]}, "largest_move_of_a_host_atom_Å": 1.15, "the_cell's_moment_μB": 2, "moment_on_the_guest_μB": 1.35, "highest_filled_orbital": {"eV": 1.07, "percent_on_the_guest": 46}, "lowest_empty_orbital": {"eV": 3.31, "percent_on_the_guest": 54}}, "+4": {"nearest_atoms_Å": {"O": [1.89, 1.9, 1.98, 1.98, 1.99, 1.99]}, "largest_move_of_a_host_atom_Å": 0.61, "the_cell's_moment_μB": 2, "moment_on_the_guest_μB": 1.32, "highest_filled_orbital": {"eV": 0.66, "percent_on_the_guest": 42}, "lowest_empty_orbital": {"eV": 3.02, "percent_on_the_guest": 54}}, "+3": {"nearest_atoms_Å": {"O": [1.98, 1.98, 2.03, 2.03, 2.04, 2.04]}, "largest_move_of_a_host_atom_Å": 0.48, "the_cell's_moment_μB": 1, "moment_on_the_guest_μB": 0.73, "highest_filled_orbital": {"eV": 0.99, "percent_on_the_guest": 47}, "lowest_empty_orbital": {"eV": 3.29, "percent_on_the_guest": 59}}, "+2": {"nearest_atoms_Å": {"O": [2.02, 2.02, 2.05, 2.05, 2.1, 2.1], "Zr": [2.51]}, "largest_move_of_a_host_atom_Å": 0.49, "the_cell's_moment_μB": 0, "highest_filled_orbital": {"eV": 1.37, "percent_on_the_guest": 60}, "lowest_empty_orbital": {"eV": 5.79, "percent_on_the_guest": 32}}, "0": {"nearest_atoms_Å": {"O": [2.02, 2.05, 2.09, 2.14, 2.32], "Zr": [2.44]}, "largest_move_of_a_host_atom_Å": 0.64, "the_cell's_moment_μB": 0, "highest_filled_orbital": {"eV": 3.04, "percent_on_the_guest": 53}, "lowest_empty_orbital": {"eV": 5.95, "percent_on_the_guest": 4}}}}, "DD-RSH-CAM": {"moments_and_shares": "Hirshfeld's and Voronoi's, in our DFT code", "by_charge": {"+7": {"nearest_atoms_Å": {"O": [1.87, 1.88, 1.91, 1.91, 1.92, 1.93]}, "largest_move_of_a_host_atom_Å": 1.15, "the_cell's_moment_μB": 3, "moment_on_the_guest_μB": 2.01, "highest_filled_orbital": {"eV": 0.05, "percent_on_the_guest": 4}, "lowest_empty_orbital": {"eV": 4.01, "percent_on_the_guest": 54}}, "+6": {"nearest_atoms_Å": {"O": [1.86, 1.92, 1.96, 1.97, 1.99, 2.0]}, "largest_move_of_a_host_atom_Å": 1.16, "the_cell's_moment_μB": 2, "moment_on_the_guest_μB": 1.43, "highest_filled_orbital": {"eV": 1.07, "percent_on_the_guest": 46}, "lowest_empty_orbital": {"eV": 4.45, "percent_on_the_guest": 54}}, "+4": {"nearest_atoms_Å": {"O": [1.89, 1.89, 1.97, 1.97, 1.98, 1.99]}, "largest_move_of_a_host_atom_Å": 0.64, "the_cell's_moment_μB": 2, "moment_on_the_guest_μB": 1.41, "highest_filled_orbital": {"eV": 0.65, "percent_on_the_guest": 42}, "lowest_empty_orbital": {"eV": 4.18, "percent_on_the_guest": 55}}, "+3": {"nearest_atoms_Å": {"O": [1.98, 1.98, 2.02, 2.03, 2.03, 2.03]}, "largest_move_of_a_host_atom_Å": 0.52, "the_cell's_moment_μB": 1, "moment_on_the_guest_μB": 0.78, "highest_filled_orbital": {"eV": 0.99, "percent_on_the_guest": 48}, "lowest_empty_orbital": {"eV": 4.42, "percent_on_the_guest": 59}}, "+2": {"nearest_atoms_Å": {"O": [2.03, 2.03, 2.06, 2.05, 2.09, 2.09], "Zr": [2.52]}, "largest_move_of_a_host_atom_Å": 0.5, "the_cell's_moment_μB": 0, "highest_filled_orbital": {"eV": 1.34, "percent_on_the_guest": 60}, "lowest_empty_orbital": {"eV": 6.82, "percent_on_the_guest": 20}}, "+1": {"nearest_atoms_Å": {"O": [2.02, 2.07, 2.07, 2.15, 2.21, 2.47], "Zr": [2.48]}, "largest_move_of_a_host_atom_Å": 0.43, "the_cell's_moment_μB": 1, "moment_on_the_guest_μB": 0.77, "highest_filled_orbital": {"eV": 2.74, "percent_on_the_guest": 56}, "lowest_empty_orbital": {"eV": 6.73, "percent_on_the_guest": 29}}, "0": {"nearest_atoms_Å": {"O": [2.02, 2.05, 2.1, 2.14, 2.38], "Zr": [2.43]}, "largest_move_of_a_host_atom_Å": 0.71, "the_cell's_moment_μB": 0, "highest_filled_orbital": {"eV": 3.11, "percent_on_the_guest": 56}, "lowest_empty_orbital": {"eV": 6.87, "percent_on_the_guest": 4}}}}}, "structure": {"host": {"relaxed_in": "r²SCAN", "relaxed_by": "our DFT code", "origin_choice": 2, "cell": {"a": 3.601, "c": 5.227}, "sites": [["Zr", "2a", 0.75, 0.25, 0.75], ["O", "4d", 0.25, 0.25, 0.0532]], "starting_structure": "a calculated one from the Materials Project"}, "defect_in_r²SCAN": {"supercell_vectors_Å": [[3.601, 7.202, -5.227], [3.601, 7.202, 5.227], [7.202, -3.601, -5.227]], "the_16_nearest_atoms_from_the_guest_by_charge_Å": {"+7": [["O", 0.01, -1.84, -0.42], ["O", -1.44, -0.32, 1.23], ["O", 1.48, -0.27, 1.22], ["O", 0.0, 1.85, 0.6], ["O", -1.43, 0.18, -1.32], ["O", 1.43, 0.2, -1.32], ["Zr", 0.04, 0.22, 2.75], ["Zr", -2.08, -1.79, -0.53], ["Zr", 2.11, -1.75, -0.56], ["O", -0.01, 2.22, -1.96], ["Zr", 1.8, 2.29, -0.61], ["Zr", -1.85, 2.24, -0.6], ["Zr", 0.03, 0.52, -3.18], ["O", 0.04, -1.57, -3.14], ["O", 1.77, -3.25, 0.94], ["O", 0.07, -1.67, 3.44]], "+6": [["O", 0.01, -1.85, -0.34], ["O", 0.0, 1.87, 0.58], ["O", -1.47, 0.16, -1.34], ["O", 1.47, 0.16, -1.34], ["O", -1.57, -0.27, 1.23], ["O", 1.59, -0.24, 1.21], ["Zr", 0.02, 0.18, 2.62], ["Zr", -2.08, -1.79, -0.52], ["Zr", 2.11, -1.76, -0.56], ["Zr", 1.8, 2.24, -0.61], ["Zr", -1.86, 2.2, -0.6], ["O", -0.01, 2.18, -1.98], ["Zr", 0.03, 0.49, -3.17], ["O", 0.06, -1.61, -3.17], ["O", 0.07, -1.7, 3.36], ["O", 1.77, -3.29, 0.95]], "+4": [["O", 1.8, 0.01, 0.74], ["O", -1.8, -0.01, 0.78], ["O", -0.28, 1.64, -1.15], ["O", -0.27, -1.65, -1.15], ["O", 0.01, 1.63, 1.35], ["O", 0.03, -1.62, 1.37], ["O", 1.46, 0.02, -1.65], ["Zr", 1.72, -1.99, -0.17], ["Zr", 1.72, 2.01, -0.23], ["Zr", -0.28, 0.01, 2.73], ["O", -2.13, -0.01, -1.77], ["Zr", -2.23, 1.88, -0.28], ["Zr", -2.2, -1.92, -0.3], ["Zr", -0.31, 0.02, -2.93], ["O", 1.58, 0.04, 3.56], ["O", 3.35, 1.84, 1.29]], "+3": [["O", -1.93, -0.01, -0.46], ["O", 1.93, 0.01, -0.46], ["O", 0.04, -1.62, -1.24], ["O", -0.03, 1.63, -1.23], ["O", -0.01, 1.57, 1.31], ["O", 0.0, -1.58, 1.3], ["Zr", 0.0, 0.0, -2.59], ["Zr", 1.97, -1.89, 0.53], ["O", 1.85, 0.02, 2.09], ["Zr", 1.96, 1.91, 0.56], ["Zr", -1.98, 1.9, 0.54], ["O", -1.86, -0.03, 2.09], ["Zr", -1.98, -1.9, 0.57], ["Zr", -0.01, 0.0, 3.12], ["O", -1.89, -0.03, -3.26], ["O", 1.89, 0.04, -3.26]], "+2": [["O", 0.05, -1.64, -1.19], ["O", -0.03, 1.65, -1.18], ["O", 2.04, 0.01, -0.34], ["O", -2.04, 0.0, -0.34], ["O", 0.0, -1.6, 1.38], ["O", -0.01, 1.59, 1.39], ["Zr", 0.0, 0.01, -2.51], ["Zr", 1.95, -1.86, 0.64], ["Zr", 1.95, 1.87, 0.65], ["Zr", -1.97, -1.85, 0.67], ["Zr", -1.97, 1.87, 0.64], ["O", 1.85, 0.01, 2.21], ["O", -1.87, -0.03, 2.21], ["Zr", -0.01, 0.01, 3.2], ["O", -1.9, -0.03, -3.15], ["O", 1.9, 0.05, -3.15]], "0": [["O", -1.75, 0.01, 1.02], ["O", -0.08, -2.03, 0.27], ["O", -0.1, 2.07, 0.3], ["O", 1.71, 0.03, -1.31], ["O", 1.77, 0.52, 1.37], ["Zr", -0.03, 0.13, 2.44], ["Zr", -1.91, -1.71, -0.7], ["Zr", 1.78, -1.95, -0.7], ["Zr", -1.91, 1.84, -0.71], ["Zr", 1.85, 1.95, -0.55], ["O", -2.22, 0.07, -1.76], ["O", -0.05, -1.76, -2.26], ["O", -0.15, 1.82, -2.24], ["Zr", -0.14, 0.04, -3.27], ["O", -0.11, -1.8, 3.04], ["O", -0.19, 2.03, 3.13]]}}}, "notes": {"on all the methods": ["Charges from +7 to 0 were calculated, in a supercell of 60 atoms whose images lie 9.6 Å apart. There, at one mean-value k-point, away from Γ, VASP relaxed 114 defect structures with PBEsol, and then, with r²SCAN, the best at each charge that the defect held. A relaxation stops, often at its first step in the second functional, once it is predicted to gain under 4 meV more in the first or 8 meV in the second (16 after its first step), and that gain is counted. One that runs out of steps may have up to 50 meV left. The size correction (after Kumagai and Oba) uses a static permittivity of 18 to 76 by axis. Of the structures in PBEsol, 76 began from random places, at charges of +6, +5, +4, +3, +2, +1 and 0, and five of these came to no usable end. Where PBEsol left other forms near the best there, the lowest few were relaxed in r²SCAN too. Last, 15 in PBEsol began from the best structure of a nearby charge. That stage, with its finds carried to nearby charges, lowered the first supercell's own state by 0.99 eV at +6. After all that, five more structures were supplied, since other runs of ours suggested a lower state or a further stable charge. At +5 and +4 there were three from an earlier pass of this study's search in PBEsol, at the same charge or the next. At +7 and +6 there were two that we had reached by relaxations, at this charge or others, from a structure that our searches by DFT had found for another guest in this crystal. Each was relaxed in r²SCAN in the first supercell and, if it was sound there, in the larger one, which decides. That lowered r²SCAN's own state by 0.64 eV at +6, 0.27 eV at +5 and 0.19 eV at +4. At +7 it gave the only state that the defect holds by itself in r²SCAN. This study's search in PBEsol hadn't reached +7. Each form that we had reached so was also tried in PBEsol at any nearby charge where it seemed promising, and only the best were supplied.", "But for what was supplied, only its likeliest places and some random ones were calculated, so a lower one may have been missed.", "A guest that takes a host atom's site, and leaves that atom between the others, can count as this defect too, but the search often misses such forms. The values aren't compared with those of the two as separate defects, which may cost less.", "Only the nearest neighbours are listed, so longer bonds may be left out.", "Every value leaves out spin–orbit coupling, which in r²SCAN hardly changes the host's gap.", "The host was relaxed with its symmetry kept. On a coarser k-mesh that both codes took, VASP's gap with the supercell's PAW files differs from our DFT code's in HSE06 by +0.002 eV (+0.0%), and in DD-RSH-CAM by +0.007 eV (+0.1%).", "DD-RSH-CAM's share of exact exchange comes from the electronic permittivity in r²SCAN, and wasn't made self-consistent. Fitted to the screening in the random-phase approximation on r²SCAN's bands, its inverse range is 1.49 Å⁻¹.", "The search can still miss a lower structure. In 91 settled defects of a random sample, twelve further random starting structures at each charge that they held lowered the least energy at some Fermi level by over 0.1 eV in 11, in r²SCAN's first supercell. The median of those falls was 0.4 eV (17% of the gap), and the largest 1.9 eV. Counting unstable charges too, 27 of 424 states fell by over 0.1 eV. This record's values include no such further random structures.", "To scale any error here, 0.1 eV is 1.8% of this crystal's gap in HSE06. The tests and other runs of ours that the methods' notes cite mostly used earlier builds of the programs."], "on r²SCAN": ["Aligned by the mean electrostatic potential, HSE06's valence-band top lies 0.72 eV below r²SCAN's, and its conduction-band bottom 0.40 eV above r²SCAN's, whose gap is 4.59 eV with the supercell's settings. Unless it is said below, a deep level stays put while those edges move, so its depth changes by that edge's shift.", "With r²SCAN, VASP also relaxed the states that are stable or nearly so in a larger supercell, of 144 atoms whose images lie 12.7 Å apart, and corrected them likewise. That changed their energies by +0.23 eV at +7, +0.08 eV at +6, −0.48 eV at +5, −0.55 eV at +4, −0.27 eV at +3, −0.18 eV at +2, −0.10 eV at +1 and +0.01 eV at 0. The results include those changes, while the structures and the relaxation that follows a capture are the first cell's. Any other charge takes the change of the nearest one that was repeated. Counting from the valence-band top, the first cell alone gave (+7/+6) at 1.54 eV; (+6/+3) at 1.83 eV; (+3/+2) at 2.16 eV; (+2/0) at 4.15 eV. A still larger cell might move (+7/+6), (+6/+4), (+4/+3) and the formation energy by up to as much again, either way.", "The level (+6/+4) takes more than one electron at once (negative U), and there the charge +5 lies 0.42 eV higher. The level (+2/0) takes more than one electron at once, but there the charge +1 lies 0.03 eV higher, so near that a negative U isn't shown.", "At a charge of +2, it has 6 O at 2.03 to 2.11 Å. At a charge of +3, with one unpaired electron and 75% of the atoms' spin on one Ru, it has 6 O at 1.99 to 2.05 Å. At a charge of +4, it has 7 O at 1.95 to 2.20 Å. At a charge of 0, it has 5 O at 2.03 to 2.30 Å and 1 Zr at 2.44 Å. At a charge of +6, with two unpaired electrons and 71% of the atoms' spin on one Ru, it has 6 O at 1.88 to 2.02 Å, and 2 O atoms have moved 0.9 to 1.1 Å off their sites, and two O have formed a bond of 1.48 Å.", "At a charge of +3 the defect can capture an electron from the conduction-band bottom, which frees 3.45 eV. The atoms then move, by 1.7 amu^½ Å in mass-weighted distance, and give 0.91 eV to phonons, so the emission peaks at 2.54 eV. Of that relaxation, 0.40 eV is the correction for the cell's size, mostly for the ions' polarisation beyond it. The motion and its forces are only those within the cell. By the forces that set off that motion, the phonons' mean energy is 67 meV, and so the Huang–Rhys factor is 14. That makes the band 0.58 eV wide at half its height in the cold, and 0.63 eV at 300 K. The two states' parabolas cross 1.8 eV up, which is the classical barrier to capture without light. Any error in HSE06's gap passes into these energies. Stiff modes rule the phonons' mean energy, so the Huang–Rhys factor is a lower bound. This isn't the light of a transition within Ru's own d or f shells, which wasn't calculated. In our tests of an earlier version of this method in GaN, emission peaks were 0.15 to 0.9 eV too low, or 4 to 26% of its gap.", "Where Ru has a partly filled d or f shell, its levels are less sure, since r²SCAN misplaces such a shell. No run was made at a negative charge, since the search stops where PBEsol shows no level of the defect's own for more electrons, so such a state isn't ruled out. At a charge of +7 the correction for the cell's size is 3.5 eV. It takes the charge as a point, and hasn't been tested here at so high a charge, so what rests on that state is less sure than usual. The study stops at a charge of +7, though the defect may have more electrons to lose. So a level may be missing, and the formation energy too high where the Fermi level is low.", "These numbers aren't settled, and are only for information. With the Fermi level at the valence-band top, the formation energy came out at −7.84 eV at a charge of +5.", "With the Fermi level less than 1.67 eV above the valence-band top its energy is below zero, so it would form until it had pushed the Fermi level back.", "The size correction reaches 3.5 eV in the first supercell, so the energy at a charge of +7, +6 and +4 is less sure. Its structure at a charge of +7 isn't described here, and may differ by bonds that are broken or made. HSE06 often makes so wide a gap too narrow, by a few tenths of an eV or, in the widest, by over 2 eV, so levels may lie further from one edge or both than is given, and one just inside the true gap may be missed. The edges' error also passes into the formation energies of charged states, and of those with a shallow or localised carrier.", "At a charge of +7 or +6, some of the holes are in a bond between the host's own O atoms. In r²SCAN the lowest such bond that we found in the perfect crystal, calculated likewise, has its own level (+2/0) 1.22 eV above the valence-band top. To move two of the defect's holes into one far away would cost 0.96 eV at +7 and 0.73 eV at +6.", "The chemical potentials rest on energies at 0 K in r²SCAN, by our DFT code, of the elements, the host and any competing phases, each relaxed within its symmetry and searched for lower magnetic states in small cells. Those phases were picked from lists of known and predicted crystals by earlier calculations and learned potentials' estimates, so one may have been missed. Unmeasured cells that seem to be only the host with a little of the guest weren't counted."], "on HSE06": ["Our DFT code then relaxed the perfect cell and 13 of the defect's structures in HSE06, on the same lattice. The perfect cell's atoms moved by up to 0.02 Å, which gained 0.02 eV, and the defect's structures were given the same moves beforehand. The valence-band top and the gap of 5.71 eV are HSE06's by our DFT code for the crystal's own cell, whose atoms were relaxed likewise, but on a k-mesh and with its symmetry kept. That hardly changed the gap.", "At each structure's end our DFT code searched for a lower electronic state, with the net spin free. The atoms were held in that search, so it can miss a state that is lower only once they have moved. For the states that count it found none more than 0.03 eV lower.", "Last, this hybrid relaxed the defect straight from each supplied structure. At +7, +6, +5 and +4 that gave the state that counts, whose gain on relaxing is from there.", "With r²SCAN, VASP also relaxed the states that are stable or nearly so in a larger supercell, of 144 atoms whose images lie 12.7 Å apart, and corrected them likewise. That changed their energies by +0.23 eV at +7, +0.08 eV at +6, −0.48 eV at +5, −0.55 eV at +4, −0.27 eV at +3, −0.18 eV at +2, −0.10 eV at +1 and +0.01 eV at 0. HSE06 wasn't run in that cell, and its energies at those charges are given the same changes. A still larger cell might move a level by up to as much again, either way. Any other charge takes the change of the nearest one that was repeated. But the hybrid's state takes −0.41 eV at +4 instead, which is r²SCAN's change for another of its structures or spins.", "As the Fermi level rises through the gap, the defect's charge goes from +7 to +6, then +4, then +3, then +2, then 0. (+7/+6) lies 1.19 eV above the valence-band top and 4.51 eV below the conduction-band bottom. (+6/+4) lies 1.82 eV above the valence-band top and 3.89 eV below the conduction-band bottom. It takes more than one electron at once (negative U), and there the charge +5 lies 0.52 eV higher. (+4/+3) lies 1.82 eV above the valence-band top and 3.89 eV below the conduction-band bottom. (+3/+2) lies 2.20 eV above the valence-band top and 3.51 eV below the conduction-band bottom. (+2/0) lies 4.33 eV above the valence-band top and 1.38 eV below the conduction-band bottom. It takes more than one electron at once, but there the charge +1 lies 0.04 eV higher, so near that a negative U isn't shown. No negative state was found to be stable in the gap.", "Counting from the valence-band top, the study from r²SCAN's energies, in the same gap, has (+7/+6) at 1.40 eV; (+6/+4) at 1.58 eV; (+4/+3) at 1.98 eV; (+3/+2) at 2.25 eV; (+2/0) at 4.25 eV.", "At a charge of +2, it has 6 O at 2.02 to 2.10 Å. At a charge of +3, with one unpaired electron and 72% of the atoms' spin on one Ru, it has 6 O at 1.98 to 2.04 Å. At a charge of +4, with two unpaired electrons and 66% of the atoms' spin on one Ru, it has 6 O at 1.89 to 1.99 Å. At a charge of 0, it has 5 O at 2.02 to 2.32 Å and 1 Zr at 2.44 Å. At a charge of +6, with two unpaired electrons and 68% of the atoms' spin on one Ru, it has 6 O at 1.87 to 2.01 Å, and 2 O atoms have moved 0.9 to 1.2 Å off their sites, and two O have formed a bond of 1.44 Å.", "The defect's own relaxation in HSE06 gained 0.10 eV at +7, 0.08 eV at +6, 0.34 eV at +5, 1.08 eV at +4, 0.03 eV at +3, 0.02 eV at +2, 0.01 eV at +1 and 0.03 eV at 0.", "At a charge of +3 the defect can capture an electron from the conduction-band bottom, which frees 3.51 eV. The atoms then move, by 1.6 amu^½ Å in mass-weighted distance, and give 0.93 eV to phonons, so the emission peaks at 2.58 eV. Of that relaxation, 0.40 eV is the correction for the cell's size, mostly for the ions' polarisation beyond it. The motion and its forces are only those within the cell. By the forces that set off that motion, the phonons' mean energy is 71 meV, and so the Huang–Rhys factor is 13. That makes the band 0.60 eV wide at half its height in the cold, and 0.64 eV at 300 K. The two states' parabolas cross 1.8 eV up, which is the classical barrier to capture without light. Any error in HSE06's gap passes into these energies. Stiff modes rule the phonons' mean energy, so the Huang–Rhys factor is a lower bound. This isn't the light of a transition within Ru's own d or f shells, which wasn't calculated. This hybrid's light, as it's calculated here, wasn't checked against measurement.", "Where Ru has a partly filled d or f shell, its levels are less sure, since its starting structures and spins come mostly from semilocal functionals, and a hybrid too can misplace such a shell. No run was made at a negative charge, since the search stops where PBEsol shows no level of the defect's own for more electrons, so such a state isn't ruled out. At a charge of +7 the correction for the cell's size is 0.8 eV. It takes the charge as a point, and hasn't been tested here at so high a charge, so what rests on that state is less sure than usual. The study stops at a charge of +7, though the defect may have more electrons to lose. So a level may be missing where the Fermi level is low.", "HSE06 often makes so wide a gap too narrow, by a few tenths of an eV or, in the widest, by over 2 eV, so levels may lie further from one edge or both than is given, and one just inside the true gap may be missed.", "At a charge of +7 or +6, some of the holes are in a bond between the host's own O atoms. In HSE06 the lowest such bond that we found in the perfect crystal, calculated likewise, has its own level (+2/0) 1.36 eV above the valence-band top. To move two of the defect's holes into one far away would cost 0.82 eV at +7 and 0.92 eV at +6."], "on DD-RSH-CAM": ["Our DFT code then relaxed the perfect cell and 13 of the defect's structures in DD-RSH-CAM, on the same lattice. The perfect cell's atoms moved by up to 0.03 Å, which gained 0.08 eV, and the defect's structures were given the same moves beforehand. The valence-band top and the gap of 6.64 eV are DD-RSH-CAM's by our DFT code for the crystal's own cell, whose atoms were relaxed likewise, but on a k-mesh and with its symmetry kept. That widened the gap by 0.03 eV. DD-RSH-CAM's share of exact exchange falls from 100% at short range to 20% at long range, which is the inverse of the crystal's electronic permittivity, and is half way between at 0.3 Å. Where a band edge is made of d levels whose shell isn't full, DD-RSH-CAM's gap can be far too wide: by 1 to 3 eV in the monoxides from MnO to NiO (Liu et al., 2020, J. Phys.: Condens. Matter 32, 015502). In our tests it is 0.7 eV too wide in TiO₂, whose shell is empty, and in LiCoO₂, whose cobalt has no moment, it is 6.5 eV where HSE06 gives 4.2.", "At each structure's end our DFT code searched for a lower electronic state, with the net spin free. The atoms were held in that search, so it can miss a state that is lower only once they have moved. For the states that count it found none more than 0.03 eV lower.", "Last, this hybrid relaxed the defect straight from each supplied structure. At +7, +6, +5 and +4 that gave the state that counts, whose gain on relaxing is from there.", "With r²SCAN, VASP also relaxed the states that are stable or nearly so in a larger supercell, of 144 atoms whose images lie 12.7 Å apart, and corrected them likewise. That changed their energies by +0.23 eV at +7, +0.08 eV at +6, −0.48 eV at +5, −0.55 eV at +4, −0.27 eV at +3, −0.18 eV at +2, −0.10 eV at +1 and +0.01 eV at 0. DD-RSH-CAM wasn't run in that cell, and its energies at those charges are given the same changes. A still larger cell might move a level by up to as much again, either way. Any other charge takes the change of the nearest one that was repeated. But the hybrid's state takes −0.41 eV at +4 instead, which is r²SCAN's change for another of its structures or spins.", "As the Fermi level rises through the gap, the defect's charge goes from +7 to +6, then +4, then +3, then +2, then +1, then 0. (+7/+6) lies 1.77 eV above the valence-band top and 4.86 eV below the conduction-band bottom. (+6/+4) lies 2.45 eV above the valence-band top and 4.18 eV below the conduction-band bottom. It takes more than one electron at once (negative U), and there the charge +5 lies 0.51 eV higher. (+4/+3) lies 2.47 eV above the valence-band top and 4.17 eV below the conduction-band bottom. (+3/+2) lies 2.74 eV above the valence-band top and 3.90 eV below the conduction-band bottom. (+2/+1) lies 4.97 eV above the valence-band top and 1.67 eV below the conduction-band bottom. (+1/0) lies 4.99 eV above the valence-band top and 1.64 eV below the conduction-band bottom. No negative state was found to be stable in the gap.", "Counting from the valence-band top, the study from r²SCAN's energies, in HSE06's gap of 5.7 eV, has (+7/+6) at 1.40 eV; (+6/+4) at 1.58 eV; (+4/+3) at 1.98 eV; (+3/+2) at 2.25 eV; (+2/0) at 4.25 eV. That puts (+7/+6) 4.31 eV, (+6/+4) 4.13 eV, (+4/+3) 3.73 eV, (+3/+2) 3.45 eV and (+2/0) 1.46 eV below HSE06's conduction-band bottom.", "At a charge of +2, it has 6 O at 2.03 to 2.09 Å. At a charge of +3, with one unpaired electron and 76% of the atoms' spin on one Ru, it has 6 O at 1.98 to 2.03 Å. At a charge of +1, with one unpaired electron and 73% of the atoms' spin on one Ru, it has 5 O at 2.02 to 2.21 Å. At a charge of +4, with two unpaired electrons and 70% of the atoms' spin on one Ru, it has 6 O at 1.89 to 1.99 Å. At a charge of 0, it has 5 O at 2.02 to 2.38 Å and 1 Zr at 2.43 Å, and one O atom has moved 0.7 Å off its site.", "The defect's own relaxation in DD-RSH-CAM gained 0.25 eV at +7, 0.19 eV at +6, 0.40 eV at +5, 1.20 eV at +4, 0.09 eV at +3, 0.04 eV at +2, 0.03 eV at +1 and 0.09 eV at 0.", "At a charge of +3 the defect can capture an electron from the conduction-band bottom, which frees 3.90 eV. The atoms then move, by 1.5 amu^½ Å in mass-weighted distance, and give 1.00 eV to phonons, so the emission peaks at 2.90 eV. Of that relaxation, 0.44 eV is the correction for the cell's size, mostly for the ions' polarisation beyond it. The motion and its forces are only those within the cell. By the forces that set off that motion, the phonons' mean energy is 69 meV, and so the Huang–Rhys factor is 14. That makes the band 0.62 eV wide at half its height in the cold, and 0.66 eV at 300 K. The two states' parabolas cross 2.1 eV up, which is the classical barrier to capture without light. Any error in DD-RSH-CAM's gap passes into these energies. Stiff modes rule the phonons' mean energy, so the Huang–Rhys factor is a lower bound. This isn't the light of a transition within Ru's own d or f shells, which wasn't calculated. This hybrid's light, as it's calculated here, wasn't checked against measurement.", "Where Ru has a partly filled d or f shell, its levels are less sure, since its starting structures and spins come mostly from semilocal functionals, and a hybrid too can misplace such a shell. No run was made at a negative charge, since the search stops where PBEsol shows no level of the defect's own for more electrons, so such a state isn't ruled out. At a charge of +7 the correction for the cell's size is 0.8 eV. It takes the charge as a point, and hasn't been tested here at so high a charge, so what rests on that state is less sure than usual. The study stops at a charge of +7, though the defect may have more electrons to lose. So a level may be missing where the Fermi level is low.", "The charge +1 is stable by only 0.01 eV, which is within this method's error, so it may not be stable at all.", "At a charge of +7 or +6, some of the holes are in a bond between the host's own O atoms. In DD-RSH-CAM the lowest such bond that we found in the perfect crystal, calculated likewise, has its own level (+2/0) 1.98 eV above the valence-band top. To move two of the defect's holes into one far away would cost 0.78 eV at +7 and 0.95 eV at +6."]}, "run_times": ["HSE06 single point, with a search for lower states, in our DFT code, 2 runs (60 to 61 atoms): 186 to 191 s each on 8 vCPUs (AMD EPYC).", "HSE06 relaxation, with a search for lower states, in our DFT code, 15 runs (60 to 61 atoms): 112 to 1,405 s each on 8 vCPUs (AMD EPYC, AMD EPYC 9755, Intel Xeon).", "HSE06 band edges of the host in our DFT code (6 atoms): 7 s on 16 vCPUs (AMD EPYC).", "HSE06 relaxation of the host's own cell in our DFT code (6 atoms): 18 s on 8 vCPUs (AMD EPYC).", "HSE06 band edges of the host in our DFT code (6 atoms): 16 s on 8 vCPUs (AMD EPYC).", "DD-RSH-CAM single point, with a search for lower states, in our DFT code, 2 runs (60 to 61 atoms): 252 to 276 s each on 8 vCPUs (AMD EPYC).", "DD-RSH-CAM relaxation, with a search for lower states, in our DFT code, 15 runs (60 to 61 atoms): 160 to 4,182 s each on 8 vCPUs (AMD EPYC, AMD EPYC 9755, Intel Xeon).", "DD-RSH-CAM band edges of the host in our DFT code (6 atoms): 8 s on 16 vCPUs (AMD EPYC).", "DD-RSH-CAM relaxation of the host's own cell in our DFT code (6 atoms): 31 s on 8 vCPUs (Intel Xeon).", "DD-RSH-CAM band edges of the host in our DFT code (6 atoms): 13 s on 8 vCPUs (AMD EPYC).", "HSE06 single point of a reference in our DFT code (2 atoms): 45 s on 8 vCPUs (AMD EPYC).", "r²SCAN single point, with a search for lower states, in our DFT code, 7 runs (60 to 61 atoms): 42 to 167 s each on 8 vCPUs (AMD EPYC 9755, Intel Xeon).", "r²SCAN single point of a reference in our DFT code (2 atoms): 10 s on 8 vCPUs (AMD EPYC).", "G₀W₀ of the host in our DFT code (6 atoms): 6 s on 16 vCPUs (AMD EPYC).", "G₀W₀ of a doped supercell in our DFT code, 3 runs (61 atoms): 52 to 226 s each on 16 vCPUs (Intel Xeon)."]}